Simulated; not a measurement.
{"formula": "ZnZrO3", "space_group": "R-3c", "property": "shifts of the vibrations at Γ with pressure", "method": {"name": "harmonic modes at Γ, from force constants by perturbation theory in r²SCAN, in cells with 2% less and more volume, with the shape and atoms relaxed", "program": "The DFT code, with our own scripts for the modes and their slopes", "known_error": "In our tests on 14 insulators without moments, half of 62 measured slopes, all under 10 cm⁻¹ per GPa, were met within 0.4, and nine in ten within 1.1."}, "notes": ["A Grüneisen parameter is −d ln ν/d ln V, and a slope is that times the frequency over the bulk modulus, both at zero pressure and 0 K.", "A line whose frequency is imaginary or zero is given no shift.", "Under 50 cm⁻¹ neither a Grüneisen parameter nor a slope counts as a value, since a small error in the forces can change them much.", "In our tests, two codes' Grüneisen parameters differed by up to 0.15 for lines above 170 cm⁻¹, and mostly by up to 0.4 for those from 90 to 150, and none under 90 was compared. For a line near 90 cm⁻¹ that pressure softens fast, they were −5.9 and −4.4.", "Polar modes are taken at their transverse frequencies.", "A negative frequency is an imaginary one.", "Wavevectors q are in the reciprocal axes of the conventional cell.", "The remaining notes are on the crystal's structure and ground state.", "The gap in r²SCAN is typically 20 to 30% too narrow, by our tests."], "caution": "Some of these results are doubtful; see the notes after them.", "values": {"highest_mode_slope_cm-1_per_GPa": 5.4, "highest_mode_gruneisen_parameter": 1.39, "least_gruneisen_parameter_of_modes_from_50_cm-1": -5.6, "modes": [{"frequency_cm-1": -41, "symmetry": "A2u", "allowed_in": "infrared", "gruneisen_parameter": null, "slope_cm-1_per_GPa": null, "kinetic_energy_and_motion": "Zn 58%, O 36%"}, {"frequency_cm-1": 27, "symmetry": "A2g", "allowed_in": "neither Raman nor infrared", "gruneisen_parameter": null, "slope_cm-1_per_GPa": null, "kinetic_energy_and_motion": "Zn 97%"}, {"frequency_cm-1": 132, "symmetry": "Eu", "allowed_in": "infrared", "gruneisen_parameter": -5.6, "slope_cm-1_per_GPa": -3.9, "kinetic_energy_and_motion": "O 84%"}, {"frequency_cm-1": 158, "symmetry": "Eg", "allowed_in": "Raman", "gruneisen_parameter": 0.1, "slope_cm-1_per_GPa": 0.1, "kinetic_energy_and_motion": "Zn 56%, O 44%"}, {"frequency_cm-1": 166, "symmetry": "Eu", "allowed_in": "infrared", "gruneisen_parameter": 0.6, "slope_cm-1_per_GPa": 0.6, "kinetic_energy_and_motion": "Zr 67%, Zn 18%"}, {"frequency_cm-1": 175, "symmetry": "A2u", "allowed_in": "infrared", "gruneisen_parameter": 0.38, "slope_cm-1_per_GPa": 0.4, "kinetic_energy_and_motion": "Zr 47%, O 43%"}, {"frequency_cm-1": 263, "symmetry": "Eg", "allowed_in": "Raman", "gruneisen_parameter": 0.09, "slope_cm-1_per_GPa": 0.1, "kinetic_energy_and_motion": "O 64%, Zn 36%"}, {"frequency_cm-1": 283, "symmetry": "A1u", "allowed_in": "neither Raman nor infrared", "gruneisen_parameter": 0.63, "slope_cm-1_per_GPa": 0.9, "kinetic_energy_and_motion": "Zr 98%"}, {"frequency_cm-1": 285, "symmetry": "Eu", "allowed_in": "infrared", "gruneisen_parameter": 1.28, "slope_cm-1_per_GPa": 1.9, "kinetic_energy_and_motion": "Zr 81%, Zn 17%"}, {"frequency_cm-1": 357, "symmetry": "A2g", "allowed_in": "neither Raman nor infrared", "gruneisen_parameter": -0.05, "slope_cm-1_per_GPa": -0.1, "kinetic_energy_and_motion": "O 97%"}, {"frequency_cm-1": 399, "symmetry": "Eu", "allowed_in": "infrared", "gruneisen_parameter": 2.86, "slope_cm-1_per_GPa": 6.1, "kinetic_energy_and_motion": "O 83%"}, {"frequency_cm-1": 428, "symmetry": "A2u", "allowed_in": "infrared", "gruneisen_parameter": 2.34, "slope_cm-1_per_GPa": 5.3, "kinetic_energy_and_motion": "O 97%"}, {"frequency_cm-1": 515, "symmetry": "Eg", "allowed_in": "Raman", "gruneisen_parameter": 2.23, "slope_cm-1_per_GPa": 6.1, "kinetic_energy_and_motion": "O 98%"}, {"frequency_cm-1": 536, "symmetry": "Eu", "allowed_in": "infrared", "gruneisen_parameter": 1.7, "slope_cm-1_per_GPa": 4.9, "kinetic_energy_and_motion": "O 93%; stretches Zn–O"}, {"frequency_cm-1": 546, "symmetry": "A1u", "allowed_in": "neither Raman nor infrared", "gruneisen_parameter": 1.3, "slope_cm-1_per_GPa": 3.8, "kinetic_energy_and_motion": "O 98%; stretches Zn–O"}, {"frequency_cm-1": 548, "symmetry": "A1g", "allowed_in": "Raman", "gruneisen_parameter": 1.22, "slope_cm-1_per_GPa": 3.6, "kinetic_energy_and_motion": "O 100%; stretches Zn–O"}, {"frequency_cm-1": 551, "symmetry": "Eg", "allowed_in": "Raman", "gruneisen_parameter": 1.45, "slope_cm-1_per_GPa": 4.2, "kinetic_energy_and_motion": "O 93%; stretches Zn–O"}, {"frequency_cm-1": 730, "symmetry": "A2g", "allowed_in": "neither Raman nor infrared", "gruneisen_parameter": 1.39, "slope_cm-1_per_GPa": 5.4, "kinetic_energy_and_motion": "O 100%"}], "bulk_modulus_GPa": 187, "percent_change_of_axes_for_1_percent_of_volume": {"a": 0.21, "c": 0.58}}, "structure": {"cell": {"a": 5.346, "c": 14.573}, "sites": [["Zn", "6a", 0, 0, 0.25], ["Zr", "6b", 0, 0, 0], ["O", "18e", 0.3575, 0, 0.25]], "relaxed_in": "r²SCAN", "starting_structure": "a guess, made by putting other elements into a known structure and scaling its cell"}, "ground_state": {"method": "r²SCAN", "program": "dft", "energy_above_hull_meV_per_atom": 98, "magnetic_order": "none"}, "notes_on_the_results": {"notes": ["The lowest frequency is too near zero to tell whether the crystal would distort, since for such a vibration a real one under 60 cm⁻¹ can't be told from an imaginary one.", "Its harmonic spectrum, by frozen waves, has a mode of 44i cm⁻¹ at q = (0, 1/2, 1), so the crystal may distort at 0 K, and all of this is for the undistorted structure."]}, "run_times": {"this_property": ["r²SCAN relaxation in a fixed cell, 5 runs (10 atoms, 7×7×7 k-mesh): from 5 s (1 step) to 7 s (3 steps) on 16 vCPUs (AMD EPYC), summing to 30 s.", "r²SCAN DFPT Γ-point phonons with their ground state, 3 runs (10 atoms, 108 k-points): 12 to 19 s each on 16 vCPUs, summing to 43 s.", "Together these used 19 vCPU-minutes."]}}